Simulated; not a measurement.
{"what": "The passage of one Ru atom through monolayer 1T-PtSe₂ with no defect.", "series": ["Metals through monolayer 1T-PtSe₂ with no defect (the metal changes)", "Ru through openings in monolayer 1T-PtSe₂ (the opening changes)", "Ru through sheets with no defect (the sheet changes)"], "method": "Plane-wave PAW DFT in our DFT code, with a smooth cutoff about 570 eV, Gaussian smearing of 0.01 eV, a dipole correction and a search for lower electronic states at each minimum and top. Structures, and every value that names no other method, are from r²SCAN+rVV10 on Γ alone, at its own lattice constant. The values of HSE06+rVV10, rev-vdW-DF2, RPBE are single points at those structures, and not their own minima or saddles. HSE06's rVV10 has our DFT code's own fitted damping. RPBE has no dispersion. Each value under energies includes the change that r²SCAN+rVV10 gave on a Γ-centred 3×3 k-mesh. The periodic cell is neutral, with one guest, and the sheet free-standing, with no substrate, metal film or field. Energies are static, with no zero-point or thermal terms, and with collinear spin and no spin–orbit coupling.", "search": "The learned potential PET-MAD-S 1.6 proposed the structures: it dropped the atom on up to ten spots of each face (or of one, where they're alike) and put it at 16 random places in the sheet, all within 2.4 Å of the cell's middle, and relaxed 10 ways through, of which 3 had their minima relaxed in DFT. The minima and tops given here were then relaxed in r²SCAN+rVV10, with every atom free and the cell fixed, the tops by a climbing elastic band. The atom was also dropped on any of the usual sites that those lacked in r²SCAN+rVV10 itself. The path is the lowest over all those hops, which may be joined through copies by symmetry. Hops that looked far lower than the highest weren't climbed. No search was made for a path on which one of the sheet's atoms goes on in the guest's place, so a lower route may exist.", "lab_check": "The barriers are unchecked, as we found no measured one for a metal's passage through a known opening. Against related measurements, mostly on supported sheets or bulk crystals, r²SCAN+rVV10 missed two of our marks. Taking a top under the free atom's energy plus 0.3 eV as passable, it gave 4 of 5 reported outcomes (3 of them inferred with DFT's help), but not the only one that was blocked, Au at bilayer silica. For K on graphene it gave a binding 46% (0.46 eV) stronger, and a height just over 7% lower, than those on graphite, against marks of 25% and 7%. It met our marks on 6 bond lengths in graphene's holes (1.2% off on average; 4 are EXAFS fits of N-doped carbon powders) and on adatoms' sites and magnetism (5 of 6 right, but not Co's site).", "known_errors": "The search can miss a lower path or minimum. A second one, with other random starts and twice the effort, moved 5 of 58 random cases' barriers by over 0.1 eV: one down by 0.4 eV (53%), and four up by 8 to 14%. Another learned potential led DFT to a barrier over 0.1 eV lower in 2 of 27 (by 4 to 5%), and to such a deeper minimum in 1 of 28 (by 7% of its binding). Cells about twice as large moved 10 barriers by 0.05 eV on average (1.5% of their mean, but 45% of the smallest), and their binding energies by up to 7%, though the cases that depend most on the k-mesh weren't among them. In 4 cases VASP, on the same structures, differed by up to 0.02 eV in the barrier (at most 8%) and up to 0.13 eV in the binding energy (29% of that one).", "definitions": "A minimum counts if the guest has pulled none of the sheet's atoms from its place, or else only where no other was found. A landing is the lowest such one that an atom dropped from that side relaxed into, which can lie within the sheet, or at which the proposed paths stopped at over 1.8 Å from the middle on that side, if the way from there has the same top. A barrier is the path's top over that landing, so it leaves out the energy to get away again afterwards. The binding energy is the free atom's and the empty sheet's, less that of the deepest minimum that counts, which needn't lie on the path. A height is over the sheet's middle plane, as that lies about the atom. The solid metal is hcp Ru.", "doubts": ["Some of these results are doubtful; see the notes after them."], "empty_sheet": {"cell": "Pt16Se32", "unstrained_lattice_constant_A": 3.684, "faces_are_alike": true, "widest_straight_channel_radius_to_the_nuclei_A": 1.22, "cell_moment_muB": {"r²SCAN+rVV10": 0.0, "HSE06+rVV10": 0.0, "rev-vdW-DF2": 0.0, "RPBE": 0.0}, "highest_filled_and_lowest_empty_level_from_the_upper_vacuum_eV": {"r²SCAN+rVV10": [-5.87, -4.3], "HSE06+rVV10": [-6.06, -4.14]}}, "free_atom_moment_muB": {"r²SCAN+rVV10": 4.0, "HSE06+rVV10": 4.0, "rev-vdW-DF2": 4.0, "RPBE": 4.0}, "outcome": "A trap lies on the path, out of which the atom has to climb about 1.4 eV in r²SCAN+rVV10, more than the barrier from above. In its deepest minimum the guest has taken the site of one Pt, which it has pushed 1.9 Å away. That minimum still counts, as that atom keeps at least half of its bonds.", "energies": {"barrier_from_above_eV": {"r²SCAN+rVV10": 0.51, "HSE06+rVV10": 0.63, "rev-vdW-DF2": 0.4, "RPBE": 0.42}, "binding_energy_eV": {"r²SCAN+rVV10": 3.77, "HSE06+rVV10": 3.03, "rev-vdW-DF2": 4.54, "RPBE": 3.57}, "top_over_the_free_atom_eV": {"r²SCAN+rVV10": -2.51, "HSE06+rVV10": -1.91, "rev-vdW-DF2": -3.12, "RPBE": -2.17}, "top_over_the_deepest_minimum_eV": {"r²SCAN+rVV10": 1.25, "HSE06+rVV10": 1.13, "rev-vdW-DF2": 1.42, "RPBE": 1.4}, "deepest_minimum_over_the_solid_metal_eV": {"r²SCAN+rVV10": 2.91}, "top_over_the_solid_metal_eV": {"r²SCAN+rVV10": 4.16}}, "agreement": {"barrier_from_above": "The 4 functionals span 0.23 eV (45% of r²SCAN+rVV10's value), and agree on the sign.", "binding_energy": "The 4 functionals span 1.51 eV (40% of r²SCAN+rVV10's value), and agree on the sign.", "top_over_the_free_atom": "The 4 functionals span 1.21 eV (48% of r²SCAN+rVV10's value), and agree on the sign."}, "landing_from_above": {"height_A": 2.41, "nearest_neighbours_A": {"Se": [2.33, 2.47, 2.48], "Pt": [2.63]}, "guest_hirshfeld_moment_muB": 1.5, "guest_bader_charge_e": 0.35, "sheet_bonds_opened": ["Pt–Se from 2.51 to 3.33 Å"], "largest_move_of_a_sheet_atom_A": 0.55, "cell_moment_muB": {"r²SCAN+rVV10": 2.0, "HSE06+rVV10": 2.0, "rev-vdW-DF2": 2.0, "RPBE": 2.0}, "highest_filled_and_lowest_empty_level_from_the_upper_vacuum_eV": {"r²SCAN+rVV10": [-5.07, -4.55], "HSE06+rVV10": [-5.31, -4.36]}}, "deepest_minimum": {"height_A": 0.47, "nearest_neighbours_A": {"Se": [2.31, 2.4, 2.44, 2.5], "Pt": [2.59]}, "guest_hirshfeld_moment_muB": 0.0, "guest_bader_charge_e": 0.5, "sheet_bonds_opened": ["Pt–Se from 2.51 to 4.66 Å", "Pt–Se from 2.51 to 3.39 Å", "Pt–Se from 2.51 to 3.88 Å"], "largest_move_of_a_sheet_atom_A": 1.94, "cell_moment_muB": {"r²SCAN+rVV10": 0.0, "HSE06+rVV10": 0.0, "rev-vdW-DF2": 0.0, "RPBE": 0.0}, "highest_filled_and_lowest_empty_level_from_the_upper_vacuum_eV": {"r²SCAN+rVV10": [-5.5, -4.88], "HSE06+rVV10": [-5.79, -4.75]}}, "top_of_the_path": {"height_A": 2.22, "nearest_neighbours_A": {"Se": [2.36, 2.38, 2.38], "Pt": [2.67]}, "guest_hirshfeld_moment_muB": 1.11, "guest_bader_charge_e": 0.39, "sheet_bonds_opened": ["Pt–Se from 2.51 to 3.57 Å", "Pt–Se from 2.51 to 3.13 Å"], "largest_move_of_a_sheet_atom_A": 0.63, "cell_moment_muB": {"r²SCAN+rVV10": 2.0, "HSE06+rVV10": 2.0, "rev-vdW-DF2": 2.0, "RPBE": 2.0}, "highest_filled_and_lowest_empty_level_from_the_upper_vacuum_eV": {"r²SCAN+rVV10": [-5.18, -4.9], "HSE06+rVV10": [-5.44, -4.76]}, "energy_of_bending_the_sheet_alone_eV": 2.83}, "path": {"about": "From above to below, in r²SCAN+rVV10, without the finer mesh. Energies count from the landing from above, and the images' include the smearing's entropy.", "steps": [{"minimum_eV": 0.0, "height_A": 2.41, "nearest_neighbours_A": {"Se": [2.33, 2.47, 2.48], "Pt": [2.63]}}, {"hop": "climbed", "top_eV": 0.21, "images_height_A": [2.41, 2.48, 2.58, 2.64, 2.67], "images_eV": [0.0, 0.03, 0.15, 0.21, 0.21], "images_cell_moment_muB": [2.0, 2.0, 2.0, 2.0, 2.0]}, {"minimum_eV": 0.21, "height_A": 2.67, "nearest_neighbours_A": {"Se": [2.42, 2.43, 2.43], "Pt": [2.75]}}, {"hop": "a copy of another by symmetry", "top_eV": 0.37, "images_height_A": [2.67, 2.41, 2.22, 1.78, 0.89, 0.61, 0.47], "images_eV": [0.21, 0.0, 0.37, 0.17, -0.53, -0.75, -1.01], "images_cell_moment_muB": [2.0, 2.0, 2.0, 0.0, 0.0, 0.0, 0.0], "its_dips_relaxed": [{"minimum_eV": 0.0, "height_A": 2.41, "nearest_neighbours_A": {"Se": [2.33, 2.47, 2.47], "Pt": [2.63]}}]}, {"minimum_eV": -1.01, "height_A": 0.47, "nearest_neighbours_A": {"Se": [2.31, 2.4, 2.44, 2.5], "Pt": [2.59]}}, {"hop": "climbed", "top_eV": -0.01, "images_height_A": [0.47, 0.61, 0.51, 0.52, 0.46, 0.36, 0.33], "images_eV": [-1.01, -0.43, -0.44, -0.28, -0.01, -0.09, -0.3], "images_cell_moment_muB": [0.0, 0.0, 0.0, 0.0, 0.0, 0.0, 2.0]}, {"minimum_eV": -0.3, "height_A": 0.33, "nearest_neighbours_A": {"Se": [2.32, 2.49, 2.49, 2.5, 2.5], "Pt": [2.61]}}, {"hop": "climbed", "top_eV": 0.28, "images_height_A": [0.33, 0.34, 0.26, 0.08, -0.3, -0.47, -0.47], "images_eV": [-0.3, -0.06, -0.09, 0.28, -0.04, -1.01, -1.01], "images_cell_moment_muB": [2.0, 0.0, 0.0, 0.0, 0.0, 0.0, 0.0]}, {"minimum_eV": -1.01, "height_A": -0.47, "nearest_neighbours_A": {"Se": [2.31, 2.4, 2.44, 2.5], "Pt": [2.59]}}, {"hop": "climbed", "top_eV": 0.37, "images_height_A": [-0.47, -0.61, -0.89, -1.78, -2.22, -2.41, -2.67], "images_eV": [-1.01, -0.75, -0.53, 0.17, 0.37, 0.0, 0.21], "images_cell_moment_muB": [0.0, 0.0, 0.0, 0.0, 2.0, 2.0, 2.0], "its_dips_relaxed": [{"minimum_eV": 0.0, "height_A": -2.41, "nearest_neighbours_A": {"Se": [2.33, 2.47, 2.47], "Pt": [2.63]}}]}, {"minimum_eV": 0.21, "height_A": -2.67, "nearest_neighbours_A": {"Se": [2.42, 2.43, 2.43], "Pt": [2.75]}}, {"hop": "a copy of another by symmetry", "top_eV": 0.21, "images_height_A": [-2.67, -2.64, -2.58, -2.48, -2.41], "images_eV": [0.21, 0.21, 0.15, 0.03, 0.0], "images_cell_moment_muB": [2.0, 2.0, 2.0, 2.0, 2.0]}, {"minimum_eV": 0.0, "height_A": -2.41, "nearest_neighbours_A": {"Se": [2.33, 2.47, 2.48], "Pt": [2.63]}}], "higher_paths_tops_eV": [0.41, 0.43, 0.46]}, "structures": {"about": "Cartesian positions in Å, from r²SCAN+rVV10, of the guest and of 24 of the sheet's atoms about its way.", "cell": [[14.737, 0.0, 0.0], [-7.368, 12.763, 0.0], [0.0, 0.0, 17.0]], "empty": ["Pt -0.92 1.60 0.00", "Se 0.92 0.53 1.33", "Se -0.92 -0.53 -1.33", "Pt -2.76 4.79 0.00", "Se -0.92 3.72 1.33", "Se -2.76 2.66 -1.33", "Pt 0.92 -1.60 0.00", "Se 2.76 -2.66 1.33", "Se 0.92 -3.72 -1.33", "Pt 2.76 1.60 0.00", "Se 4.61 0.53 1.33", "Se 2.76 -0.53 -1.32", "Pt 0.92 4.79 0.00", "Se 2.76 3.72 1.33", "Se 0.92 2.66 -1.33", "Se -0.92 5.85 -1.33", "Se -4.61 -2.66 1.32", "Pt -4.61 1.60 0.00", "Se -2.76 0.53 1.33", "Se -4.61 -0.53 -1.33", "Se -4.61 3.72 1.33", "Pt -2.76 -1.60 0.00", "Se -0.92 -2.66 1.33", "Se -2.76 -3.72 -1.33"], "landing_from_above": ["Ru -0.65 1.44 2.37", "Pt -1.08 1.69 -0.21", "Se 1.28 0.32 1.69", "Se -0.88 -0.54 -1.29", "Pt -2.81 4.79 -0.07", "Se -0.94 3.66 1.31", "Se -2.93 2.76 -1.54", "Pt 0.94 -1.59 0.08", "Se 2.80 -2.71 1.36", "Se 0.90 -3.69 -1.32", "Pt 2.77 1.58 0.08", "Se 4.67 0.52 1.36", "Se 2.76 -0.53 -1.26", "Pt 0.93 4.77 0.03", "Se 2.76 3.72 1.37", "Se 0.95 2.63 -1.29", "Se -0.91 5.83 -1.33", "Se -4.61 -2.65 1.34", "Pt -4.63 1.63 -0.07", "Se -2.71 0.58 1.31", "Se -4.58 -0.53 -1.33", "Se -4.63 3.74 1.27", "Pt -2.74 -1.59 0.03", "Se -0.92 -2.66 1.37", "Se -2.77 -3.71 -1.31"], "deepest_minimum": ["Ru 0.80 -1.03 0.50", "Pt -0.86 1.55 0.22", "Se 0.96 0.84 1.85", "Se -0.78 -0.60 -1.30", "Pt -2.77 4.77 0.06", "Se -0.96 3.77 1.46", "Se -2.68 2.59 -1.20", "Pt 1.33 -1.94 -1.87", "Se 2.64 -2.57 1.20", "Se 0.81 -4.24 -1.76", "Pt 2.73 1.61 0.16", "Se 4.60 0.50 1.37", "Se 3.00 -0.23 -1.58", "Pt 0.90 4.81 0.12", "Se 2.74 3.75 1.48", "Se 0.90 2.66 -1.15", "Se -0.93 5.84 -1.26", "Se -4.61 -2.64 1.36", "Pt -4.58 1.57 0.07", "Se -2.76 0.46 1.42", "Se -4.60 -0.54 -1.28", "Se -4.61 3.72 1.38", "Pt -2.73 -1.62 0.02", "Se -0.82 -2.60 1.30", "Se -2.79 -3.73 -1.32"], "top_of_the_path": ["Ru -0.84 1.36 2.06", "Pt -1.10 1.80 -0.56", "Se 1.30 0.40 1.68", "Se -0.90 -0.52 -1.34", "Pt -2.83 4.76 -0.09", "Se -0.96 3.58 1.24", "Se -3.11 2.77 -1.61", "Pt 0.94 -1.55 0.07", "Se 2.80 -2.69 1.37", "Se 0.92 -3.66 -1.30", "Pt 2.85 1.57 0.10", "Se 4.71 0.49 1.40", "Se 2.80 -0.53 -1.25", "Pt 0.95 4.72 0.00", "Se 2.79 3.73 1.37", "Se 1.07 2.58 -1.30", "Se -0.90 5.79 -1.35", "Se -4.59 -2.66 1.34", "Pt -4.65 1.61 -0.01", "Se -3.00 0.49 1.55", "Se -4.60 -0.53 -1.31", "Se -4.64 3.74 1.28", "Pt -2.74 -1.54 0.04", "Se -0.92 -2.61 1.36", "Se -2.76 -3.67 -1.30"]}, "notes_on_the_results": {"doubts": ["The finer k-mesh moved r²SCAN+rVV10's binding energy from 4.10 to 3.77 eV, so it probably depends on the cell's size too.", "The finer k-mesh moved r²SCAN+rVV10's barrier from 0.37 to 0.51 eV, so it probably depends on the cell's size too."]}, "run_times": ["relaxation with r²SCAN+rVV10 in our DFT code (3 atoms): 9 s on 8 vCPUs (AMD EPYC).", "starting structures, relaxed by the learned potential PET-MAD-S 1.6 (48 atoms): 30 s on 4 vCPUs (AMD EPYC).", "r²SCAN+rVV10 relaxations in our DFT code, with searches for lower electronic states, 19 runs (48 to 49 atoms): 60 to 599 s each on 16 vCPUs (AMD EPYC).", "a search for resting places and paths, by the learned potential PET-MAD-S 1.6 (49 atoms): 512 s on 8 vCPUs (Intel Xeon).", "r²SCAN+rVV10 climbing elastic band in our DFT code, with a search for lower electronic states at its top, 11 runs (49 atoms): 421 to 2,928 s each on 16 vCPUs (AMD EPYC).", "single points in our DFT code, with searches for lower electronic states, by r²SCAN+rVV10, rev-vdW-DF2, RPBE, 5 runs (1 to 49 atoms): 85 to 837 s each on 16 vCPUs (AMD EPYC).", "HSE06+rVV10 single point in our DFT code, started from r²SCAN+rVV10's, with searches for lower electronic states, 4 runs (1 to 49 atoms): 16 to 53 s each on one H200.", "single points in our DFT code, with searches for lower electronic states, by r²SCAN+rVV10 (48 atoms): 253 s on 16 vCPUs (AMD EPYC).", "HSE06+rVV10 single point in our DFT code, started from r²SCAN+rVV10's, with searches for lower electronic states (48 atoms): 31 s on one H100.", "r²SCAN+rVV10 relaxation of the solid metal in our DFT code (2 atoms): 18 s on 8 vCPUs (AMD EPYC)."]}